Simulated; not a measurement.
{"formula": "Ba4Sb2O9", "space_group": "P6_3/mmc", "property": "large polarons", "method": {"name": "r²SCAN, by Fröhlich's model and Feynman's solution of it, from the band masses, the Born charges and the vibrations at Γ", "program": "dft", "known_error": "In our tests on six simple semiconductors and halides, the electrons' coupling lay within 20% of the value that follows from measurements in five (listed by Devreese, arXiv:cond-mat/0004497) and was half of it in CuCl (whose measured phonon we took from memory), and holes, edges of d or f bands and compounds of Pb, Bi or Po weren't tested."}, "notes": ["Spin–orbit coupling is left out. Where an edge is made of the levels of Sb, other than s levels, it can change that carrier's mass severalfold, and the other values change with the mass.", "Masses are in electron masses, at the polar phonons' energy from each band edge, and α is the Fröhlich coupling. The model leaves out short-range forces, which can trap a carrier whatever its α.", "The remaining notes are on the crystal's structure and ground state.", "A real form can lie above another if it is made at high pressure or temperature. DFT can also misrank two forms, as r²SCAN puts rutile above anatase, and hcp Co above bcc.", "The gap in r²SCAN is typically 20 to 30% too narrow, by our tests."], "caution": "Some of these results are doubtful; see the notes after them.", "structure": {"cell": {"a": 6.022, "c": 16.862}, "sites": [["Ba", "2a", 0, 0, 0], ["Ba", "2b", 0, 0, 0.25], ["Ba", "4f", "1/3", "2/3", 0.1288], ["Sb", "4f", "1/3", "2/3", 0.6633], ["O", "6h", 0.5199, 0.0398, 0.25], ["O", "12k", 0.1712, 0.3424, 0.6104]], "relaxed_in": "r²SCAN", "starting_structure": "a calculated one from the Materials Project"}, "values": {"electron_frohlich_coupling": null, "electron_polaron_binding_meV": null, "electron_polaron_mass_m_e": null, "hole_frohlich_coupling": null, "hole_polaron_binding_meV": null, "hole_polaron_mass_m_e": null, "mean_longitudinal_polar_phonon_meV": null}, "ground_state": {"method": "r²SCAN", "program": "dft", "energy_above_hull_meV_per_atom": 16, "magnetic_order": "none"}, "notes_on_the_results": {"notes": ["A vibration at Γ is imaginary, at 123i cm⁻¹, so the crystal would distort. That vibration's kinetic energy is 100% O.", "ε∞ is 3.52. What follows is for the undistorted crystal, and leaves out any vibration that stays imaginary with the long wave's own field. By the others, 1/ε∞ − 1/ε₀, as a mean over directions, is 0.242. The longitudinal polar modes that screen most lie between 17 and 91 meV. One mean stands for them only roughly. Of all this, only ε∞ counts as a value.", "Electrons, at Γ: the conductivity mass is 0.41, and α uses ⟨√m⟩² = 0.42. Summed over the polar modes, α is 3.04, and with a mean phonon of 40 meV the length √(ħ/2mω) is 15.1 Å. The polaron is bound by 127 meV, and its mass is 0.79. None of these numbers for the electrons counts as a value, since the crystal would distort.", "Holes, at Γ: the conductivity mass is 5.4, and α uses ⟨√m⟩² = 7.2, over 2 bands. Summed over the polar modes, α is 12.37, and with a mean phonon of 40 meV the length √(ħ/2mω) is 3.6 Å. The polaron is bound by 773 meV, and its mass is 6300. With the band's anisotropy, the coupling is taken to add to the polaron's mass as α = 16.34 would in a round band. The bands' mixing, which is left out, would make the polaron heavier. By direction and band, the masses run from about 3.3 to 41 or more, so one mass stands for them only roughly. The polaron's binding and mass are unsure, since so strongly coupled a carrier may well trap itself and hop, which a large polaron's model doesn't describe. None of these numbers for the holes counts as a value, since the crystal would distort.", "The remaining notes are on the crystal's structure and ground state.", "The crystal lies 16 meV per atom above another structure of this formula, one built by analogy with a form of Ba₄Ta₂O₉, in space group P6_3/m."]}, "run_times": {"this_property": ["r²SCAN DFPT Γ-point phonons, permittivity and Born charges with their ground state (30 atoms, 32 k-points, further k-points of its own for the field's response): 2.4 min on 16 vCPUs (Intel Xeon).", "r²SCAN single point with band energies (30 atoms, 32 k-points, bands at 42 k-points): 12 s on 16 vCPUs (AMD EPYC).", "Together these used 42 vCPU-minutes."]}}